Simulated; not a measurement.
{"formula": "Ca11InSb9", "space_group": "Iba2", "property": "surface energy and band edges", "of": {"face": "(0 1 1)", "terminations": ["Ca, with Sb at 0.10 Å beneath it as cut", "Sb (out of CaSb), with Ca at 0.30 Å, Ca at 0.39 Å, Sb at 1.01 Å, Sb at 1.54 Å, 2 Ca at 1.74 Å, CaInSb2 at 2.19 Å and Sb at 2.48 Å beneath it as cut"]}, "method": {"name": "r²SCAN+rVV10 on a slab", "program": "dft"}, "notes": ["The cut shares one plane's atoms unevenly between the two sides, and a face that ends in a whole plane can have very different values.", "The slab's two sides differ, so its energy and stress are their means, and any pair of numbers is in the order of the terminations.", "The slab is bare and stoichiometric. A learned potential (PET-OMat) chose its cut.", "The values leave out spin–orbit coupling.", "The remaining notes are on the crystal's structure and ground state.", "Without spin–orbit coupling, a narrow gap in r²SCAN+rVV10 of a compound of Sb, Te, Hg or Tl can be too wide as well as too narrow."], "caution": "Some of these results are doubtful; see the notes after them.", "structure": {"cell": {"a": 11.833, "b": 12.521, "c": 16.728}, "sites": [["Ca", "4a", 0, 0, 0], ["Ca", "8c", 0.073, 0.2779, 0.0173], ["Ca", "8c", 0.088, 0.2733, 0.3351], ["Ca", "8c", 0.1632, 0.1765, 0.6763], ["Ca", "8c", 0.1836, 0.4431, 0.8039], ["Ca", "8c", 0.1826, 0.447, 0.5463], ["In", "4a", 0, 0, 0.2833], ["Sb", "4b", 0, 0.5, 0.424], ["Sb", "8c", 0.0356, 0.3914, 0.1784], ["Sb", "8c", 0.1352, 0.1189, 0.1705], ["Sb", "8c", 0.1512, 0.1431, 0.8664], ["Sb", "8c", 0.1753, 0.1769, 0.4938]], "relaxed_in": "r²SCAN+rVV10", "starting_structure": "a calculated one from the Materials Project", "slab": {"atoms": 126, "thickness_A": 30.1, "surface_cell": {"a": 11.83, "b": 12.01, "gamma": 60.5}}}, "values": {"mean_surface_energy_J_per_m2": null, "ionisation_energy_eV": null, "electron_affinity_eV": null}, "ground_state": {"method": "r²SCAN+rVV10", "program": "dft", "energy_above_hull_meV_per_atom": 0, "magnetic_order": "none"}, "notes_on_the_results": {"notes": ["As cut, the slab has an electric field inside, from a polar cut or from charge that passes between its sides, and it wasn't relaxed. Another termination of this face needn't have one. Such a field tilts a slab's levels, and makes its energy depend on its thickness. So its figures are unreliable, and none is given as a value.", "The cut breaks 14.6 Ca–Sb (3.04 to 3.66 Å) and 0.8 In–Sb (2.89 Å) bonds per nm², besides 6.5 Ca–Ca (3.59 to 3.97 Å), 4.9 Ca–Sb (3.71 to 3.92 Å) and 2.4 Ca–In (3.44 to 3.68 Å) contacts, for the two new faces together."], "on_the_method": {"known_error": "None applies, since it gives no value."}}, "run_times": {"this_property": ["The learned potential PET-OMat, first guess at the structure, which DFT may not use (42 atoms): 7 s on 4 vCPUs (Intel Xeon).", "The learned potential PET-OMat, screening and relaxations of candidate slabs, 3 runs (at most 128 atoms): from 82 s (1 face) to 5.5 min (12 faces) on 16 vCPUs, summing to 8.2 min.", "r²SCAN+rVV10 relaxation in a fixed cell, 6 runs (cell with vacuum): from 82 s (126 atoms, 2 k-points, 7 steps) to 5.3 min (126 atoms, 4 k-points, 7 steps) on 16 vCPUs, summing to 18 min.", "r²SCAN+rVV10 relaxation in a fixed cell (126 atoms, 12 k-points, cell with vacuum, 5 steps): 6.5 min on 32 vCPUs (Intel Xeon).", "r²SCAN+rVV10 single point, 20 runs: from 12 s (42 atoms, 12 k-points) to 6.9 min (126 atoms, 9 k-points, cell with vacuum) on 16 vCPUs, summing to 50 min.", "r²SCAN+rVV10 single point, 5 runs (126 atoms, 25 k-points, cell with vacuum): 5.5 to 11 min each on 32 vCPUs (Intel Xeon), summing to 44 min.", "r²SCAN+rVV10 single point with band energies, 4 runs: from 17 s (42 atoms, 2×2×2 k-mesh, bands at 1 k-point) to 16 min (126 atoms, 9 k-points, bands at 14 k-points, cell with vacuum) on 16 vCPUs (Intel Xeon), summing to 31 min.", "r²SCAN+rVV10 single point with band energies (126 atoms, 25 k-points, bands at 14 k-points, cell with vacuum): 9.4 min on 32 vCPUs (AMD EPYC).", "HSE06 single point with band energies (42 atoms, 4 k-points, bands at 3 k-points): 75 s on 32 vCPUs (Intel Xeon).", "HSE06 single point, 3 runs (84 atoms, cell with vacuum): from 9.6 min to 13 min (both of those: 4 k-points) on 16 vCPUs (Intel Xeon), summing to 34 min.", "Together these used 71 vCPU-hours.", "These runs were for 5 cuts of its faces together."]}}